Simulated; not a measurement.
{"material": "amorphous Ta₀.₇Sc₀.₃O₂.₂ on 4H-SiC", "family": "amorphous insulators on GaN and silicon carbide", "design": {"channel": "4H-SiC", "host": "Ta", "guest": "Sc", "share": 0.3, "nitrogen": 0}, "what": "one cell of amorphous Ta₀.₇Sc₀.₃O₂.₂", "formula": "Sc9Ta21O66", "method": "Quenched from the melt with the learned potential PET-MAD, which also gave the vibrations, and relaxed with its cell in r²SCAN (our DFT code). The gap with vibrations is from one snapshot, so its difference from the gap at rest is noisy. A gap is at Γ. It passes over one filled level for every 20 anions, and up to as many empty ones that are spread over fewer than ten atoms. The optical permittivity is from r²SCAN in VASP.", "check_against_measurements": {"summary": "Barriers for holes were compared with 18 photoemission values from three groups, mostly of simple oxides on GaN. A change of insulator within one group's values was 0.63 eV off, against 1.03 eV for predicting no change, but among the metal oxides alone it was hardly better than predicting no change. Barriers for electrons failed the same check (1.6 eV off, no better than no change), and oxynitrides, the interface's own dipole and the other properties are unchecked.", "properties": {"barrier for holes": {"bar": "missed, with an error in a change of 0.63 eV, where 0.5 was allowed and predicting no change gives 1.03", "least_change_taken_as_resolved": "0.65 eV"}}, "failed": {"barrier for electrons": "an error in a change of 1.63 eV, against a bar of 0.50 and 1.60 for predicting no change"}}, "known_limit": "Against 12 measured cases on GaN and SiC, ten of this method's conduction edges were within about 0.8 eV, as often high as low. MgO's was about 3 eV too low, and that of an oxide of Al and Ti 1.5 eV too high. So a change in the barrier for electrons between insulators was no better than predicting none.", "caveats": ["By our own rule, a cell is partly crystallised if its cations' strongest Bragg peak is over half a perfect crystal's. Glassy ones have 0.15 to 0.4 of it, and some lie between.", "The hybrid's gaps of these glasses can miss those of real films by about 2 eV either way. Silica's is 9.9 eV against a measured 8.9 (Afanas'ev and Stesmans, 2000), and MgO's barriers on GaN are 2.3 eV for holes and 0.1 for electrons, against a measured 1.2 and 2.8 (Supardan and colleagues, 2019)."], "quench_ps": 14.4, "partly_crystallised": false, "density_g_cm3": 6.346, "optical_permittivity_zz": 3.888, "gap_ev": {"r2scan": 4.201, "hse06": 5.29, "dielectric_dependent_pbe0": 6.129, "dielectric_dependent_pbe0_with_vibrations": 5.727}, "cations": {"Sc": {"anions_around": 6.0, "median_bond_angstrom": 2.106}, "Ta": {"anions_around": 5.857, "median_bond_angstrom": 1.971}}, "largest_force_left_ev_angstrom": 0.026, "structure_from_learned_potential": {"lattice_angstrom": [[11.31, 0.0, 0.0], [0.0, 11.31, 0.0], [0.0, 0.0, 11.31]], "sites_fractional": [["Ta", 0.0085, 0.3097, 0.6991], ["O", 0.0808, 0.8316, 0.9974], ["Ta", 0.1974, 0.2764, 0.4647], ["O", 0.486, 0.8353, 0.8498], ["O", 0.283, 0.3472, 0.3249], ["O", 0.0479, 0.0603, 0.0311], ["Ta", 0.7968, 0.4699, 0.5498], ["Sc", 0.1931, 0.6464, 0.0117], ["Ta", 0.9329, 0.1504, 0.9529], ["Ta", 0.4344, 0.4102, 0.3294], ["Ta", 0.4573, 0.7701, 0.9925], ["Ta", 0.8637, 0.0127, 0.6665], ["Ta", 0.9947, 0.5669, 0.2726], ["O", 0.219, 0.971, 0.2755], ["O", 0.119, 0.6397, 0.6108], ["O", 0.855, 0.6025, 0.6677], ["O", 0.7171, 0.4192, 0.1558], ["O", 0.6427, 0.7171, 0.2542], ["Sc", 0.5859, 0.5105, 0.0924], ["O", 0.1407, 0.5581, 0.3644], ["O", 0.647, 0.4625, 0.9151], ["O", 0.2018, 0.978, 0.8254], ["O", 0.5858, 0.056, 0.4576], ["O", 0.3872, 0.8404, 0.3168], ["O", 0.373, 0.6312, 0.9852], ["O", 0.9038, 0.5872, 0.4427], ["Ta", 0.2237, 0.8663, 0.4176], ["O", 0.9572, 0.4166, 0.232], ["O", 0.6764, 0.5613, 0.4604], ["Ta", 0.4273, 0.2131, 0.0779], ["O", 0.961, 0.3158, 0.023], ["O", 0.6117, 0.7957, 0.4537], ["O", 0.215, 0.9629, 0.5426], ["O", 0.1368, 0.2153, 0.6175], ["O", 0.4826, 0.3476, 0.1641], ["Ta", 0.4916, 0.1628, 0.5458], ["O", 0.3977, 0.5349, 0.4431], ["O", 0.4093, 0.4273, 0.8217], ["O", 0.8314, 0.0418, 0.4868], ["O", 0.8555, 0.8111, 0.8415], ["Ta", 0.1811, 0.9656, 0.9811], ["O", 0.8598, 0.5828, 0.9473], ["O", 0.8325, 0.8085, 0.4556], ["O", 0.5094, 0.3032, 0.4248], ["Sc", 0.5616, 0.3423, 0.8097], ["O", 0.6765, 0.9168, 0.9823], ["O", 0.6928, 0.4426, 0.6865], ["Sc", 0.2568, 0.0807, 0.68], ["O", 0.2875, 0.2152, 0.7977], ["O", 0.6628, 0.6809, 0.7927], ["Ta", 0.838, 0.3086, 0.1526], ["O", 0.1299, 0.4073, 0.7771], ["O", 0.2932, 0.2881, 0.0263], ["O", 0.8986, 0.4011, 0.7952], ["O", 0.4266, 0.055, 0.6506], ["O", 0.2239, 0.4202, 0.5495], ["O", 0.506, 0.8794, 0.1259], ["Ta", 0.6893, 0.839, 0.1255], ["O", 0.9725, 0.8972, 0.6429], ["O", 0.0642, 0.6432, 0.889], ["O", 0.6048, 0.6945, 0.0379], ["O", 0.0826, 0.7861, 0.4204], ["Ta", 0.224, 0.5819, 0.5024], ["O", 0.2977, 0.8425, 0.0555], ["Ta", 0.2698, 0.3594, 0.8702], ["Ta", 0.7025, 0.9403, 0.4351], ["O", 0.3104, 0.0608, 0.0519], ["O", 0.4881, 0.5557, 0.2432], ["Sc", 0.4767, 0.6928, 0.374], ["O", 0.957, 0.3892, 0.5581], ["O", 0.5245, 0.2232, 0.9509], ["Sc", 0.0149, 0.4684, 0.9189], ["O", 0.76, 0.3334, 0.4719], ["Sc", 0.6682, 0.855, 0.814], ["Sc", 0.9714, 0.7299, 0.567], ["O", 0.0665, 0.6312, 0.1393], ["O", 0.8477, 0.8008, 0.0911], ["Ta", 0.3672, 0.9603, 0.1932], ["O", 0.3248, 0.1732, 0.4914], ["O", 0.1834, 0.4742, 0.9819], ["O", 0.7133, 0.9399, 0.6574], ["O", 0.7125, 0.9391, 0.2686], ["O", 0.3149, 0.7299, 0.484], ["O", 0.7932, 0.1805, 0.0453], ["Ta", 0.937, 0.7413, 0.9578], ["O", 0.8482, 0.6409, 0.2416], ["O", 0.905, 0.1786, 0.6386], ["O", 0.8373, 0.2094, 0.2784], ["Ta", 0.7545, 0.6819, 0.3772], ["Ta", 0.7558, 0.5514, 0.8079], ["Sc", 0.8911, 0.2168, 0.4475], ["O", 0.8577, 0.054, 0.834], ["O", 0.5652, 0.246, 0.663], ["O", 0.4507, 0.1017, 0.2164], ["O", 0.0617, 0.229, 0.3912], ["O", 0.034, 0.2036, 0.8343]]}, "structure_after_r2scan": {"lattice_angstrom": [[10.778, -0.325, 0.333], [-0.325, 11.641, -0.621], [0.333, -0.621, 11.022]], "sites_fractional": [["Ta", 0.0098, 0.3411, 0.6763], ["O", 0.1159, 0.884, 0.9731], ["Ta", 0.1987, 0.2457, 0.4579], ["O", 0.5351, 0.8662, 0.8553], ["O", 0.2876, 0.3551, 0.3562], ["O", 0.0156, 0.0794, 0.0037], ["Ta", 0.7667, 0.453, 0.5295], ["Sc", 0.2574, 0.6509, 0.0398], ["Ta", 0.8986, 0.1642, 0.9475], ["Ta", 0.454, 0.4105, 0.3718], ["Ta", 0.5398, 0.763, 0.9711], ["Ta", 0.8602, 0.0773, 0.663], ["Ta", 0.0007, 0.6196, 0.276], ["O", 0.2168, 0.9379, 0.2358], ["O", 0.0995, 0.6386, 0.6082], ["O", 0.8219, 0.607, 0.6528], ["O", 0.7077, 0.4484, 0.1744], ["O", 0.6147, 0.6819, 0.2602], ["Sc", 0.5748, 0.5349, 0.1073], ["O", 0.0962, 0.5203, 0.3571], ["O", 0.656, 0.4597, 0.9198], ["O", 0.2157, 0.9704, 0.7811], ["O", 0.5502, 0.0235, 0.4786], ["O", 0.3793, 0.822, 0.2947], ["O", 0.4437, 0.6169, 0.0033], ["O", 0.8607, 0.5669, 0.4105], ["Ta", 0.1953, 0.8293, 0.3595], ["O", 0.9603, 0.5124, 0.136], ["O", 0.6285, 0.5294, 0.4434], ["Ta", 0.4493, 0.1979, 0.0965], ["O", 0.9598, 0.3281, 0.9939], ["O", 0.5801, 0.7752, 0.4722], ["O", 0.2076, 0.9229, 0.4988], ["O", 0.1325, 0.2092, 0.6194], ["O", 0.5036, 0.3042, 0.2305], ["Ta", 0.4867, 0.164, 0.5613], ["O", 0.3759, 0.5394, 0.4879], ["O", 0.4028, 0.3664, 0.8271], ["O", 0.8155, 0.0492, 0.4779], ["O", 0.9215, 0.8067, 0.7856], ["Ta", 0.1864, 0.0315, 0.9369], ["O", 0.8852, 0.6183, 0.9194], ["O", 0.8049, 0.7876, 0.4981], ["O", 0.4769, 0.314, 0.4998], ["Sc", 0.5774, 0.3206, 0.8162], ["O", 0.7254, 0.8633, 0.9912], ["O", 0.6812, 0.4346, 0.6864], ["Sc", 0.2017, 0.0517, 0.6341], ["O", 0.1918, 0.1871, 0.8851], ["O", 0.6556, 0.6874, 0.8251], ["Ta", 0.8479, 0.3647, 0.144], ["O", 0.1311, 0.3893, 0.8065], ["O", 0.3216, 0.2907, 0.0632], ["O", 0.9067, 0.436, 0.7891], ["O", 0.3719, 0.1276, 0.6785], ["O", 0.1607, 0.4014, 0.5628], ["O", 0.553, 0.8519, 0.1327], ["Ta", 0.7381, 0.7995, 0.1495], ["O", 0.9962, 0.9969, 0.6407], ["O", 0.115, 0.659, 0.929], ["O", 0.6738, 0.6675, 0.0471], ["O", 0.0323, 0.7568, 0.4037], ["Ta", 0.193, 0.5503, 0.4937], ["O", 0.3564, 0.8142, 0.0262], ["Ta", 0.2565, 0.3423, 0.9155], ["Ta", 0.6837, 0.9249, 0.4762], ["O", 0.3278, 0.0529, 0.0352], ["O", 0.4474, 0.5279, 0.2571], ["Sc", 0.4436, 0.6821, 0.374], ["O", 0.9333, 0.4167, 0.5507], ["O", 0.5534, 0.2207, 0.9644], ["Sc", 0.0219, 0.493, 0.9357], ["O", 0.7291, 0.3102, 0.4512], ["Sc", 0.7182, 0.8783, 0.8145], ["Sc", 0.945, 0.7308, 0.599], ["O", 0.1441, 0.6914, 0.198], ["O", 0.9113, 0.811, 0.087], ["Ta", 0.3843, 0.9266, 0.1653], ["O", 0.3143, 0.1353, 0.4578], ["O", 0.2027, 0.4797, 0.0121], ["O", 0.7185, 0.9533, 0.6515], ["O", 0.728, 0.8976, 0.3032], ["O", 0.2605, 0.6943, 0.4228], ["O", 0.7813, 0.2105, 0.0754], ["Ta", 0.9889, 0.7708, 0.9328], ["O", 0.8407, 0.6953, 0.2514], ["O", 0.8951, 0.222, 0.5901], ["O", 0.9058, 0.3165, 0.2768], ["Ta", 0.7222, 0.6688, 0.3911], ["Ta", 0.7548, 0.5573, 0.8143], ["Sc", 0.8774, 0.2071, 0.4097], ["O", 0.8034, 0.0498, 0.8422], ["O", 0.6114, 0.2029, 0.6707], ["O", 0.4759, 0.0696, 0.1948], ["O", 0.0646, 0.1856, 0.3776], ["O", 0.943, 0.2078, 0.7851]]}, "run_times": ["r²SCAN and HSE06 on the channel's crystal in our DFT code (8 atoms): 8 s on 16 vCPUs (Intel Xeon).", "melt, quench and vibrations of the glass with PET-MAD, 6 runs (96 atoms): 1,505 to 1,688 s each on 4 vCPUs (AMD EPYC).", "r²SCAN relaxation of the glass in our DFT code, 6 runs (96 atoms): 323 to 549 s each on 16 vCPUs (Intel Xeon).", "levels of the glass in our DFT code, once with HSE06 and twice with dielectric-dependent PBE0, 6 runs (96 atoms): 288 to 812 s each on 16 vCPUs (Intel Xeon).", "melt and quench of the insulator on the channel with PET-MAD, 10 runs (276 atoms): 730 to 1,356 s each on 16 vCPUs (AMD EPYC, Intel Xeon).", "r²SCAN relaxation of the stack in our DFT code, 10 runs (372 atoms): 285 to 826 s each on 16 vCPUs (AMD EPYC, Intel Xeon)."]}